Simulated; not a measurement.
{"formula": "MnRhGe", "space_group": "Pnma", "property": "Bader charges", "method": {"name": "r²SCAN, with Bader's analysis of the density", "program": "our DFT code", "known_error": "In our tests on over 100 crystals, our DFT code's and VASP's mean charges of an element differed by 0.01 e in the median, and by about 0.3 e at most, in perchlorates, where our DFT code's match a calculation with all the electrons."}, "notes": ["A Bader charge is not an oxidation state: in a salt it's usually smaller, and in an alloy it also counts how the atoms share the space.", "Our own script averages the atoms' charges, and gives any maximum of the density on a bond between two like atoms of a non-metal or metalloid to those atoms.", "Electrons between the atoms, as in an electride, count as an atom's unless the density has a maximum there.", "The remaining notes are on the crystal's structure and ground state.", "The crystal lies 23 meV per atom above another structure of this formula, a measured one (COD 1535989) in space group Ima2.", "r²SCAN can give a metal moments that are too large, or that the real one lacks, and can choose the wrong order.", "r²SCAN's large moments on Mn made several metals' volumes over 5% too large in our tests."], "caution": "The crystal's structure or ground state is in some doubt; see the notes after the results.", "values": {"mean_charges_e": {"Mn": 0.87, "Rh": -0.79, "Ge": -0.07}, "mean_basin_volumes_Å3": {"Mn": 11.8, "Rh": 17.9, "Ge": 15.0}}, "structure": {"cell": {"a": 6.179, "b": 3.915, "c": 7.385}, "sites": [["Mn", "4c", 0.0306, 0.25, 0.186], ["Rh", "4c", 0.161, 0.25, 0.5636], ["Ge", "4c", 0.2669, 0.25, 0.8788]], "relaxed_in": "r²SCAN", "starting_structure": "a calculated one from the Alexandria database"}, "ground_state": {"method": "r²SCAN", "program": "our DFT code", "energy_above_hull_meV_per_atom": 23, "magnetic_order": "ferromagnetic"}, "notes_on_the_results": {"notes": ["The remaining notes are on the crystal's structure and ground state.", "The crystal's relaxation moved far from the starting structure."]}, "run_times": {"this_property": ["Our DFT code, r²SCAN single point with Bader charges (12 atoms, 480 k-points, spin-polarised): 28 s on 16 vCPUs (AMD EPYC)."]}}